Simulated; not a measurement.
{"formula": "AuSb4Te7", "space_group": "P-3m1", "property": "electric field gradients and quadrupole couplings", "method": {"name": "r²SCAN+rVV10", "program": "dft", "known_error": "These runs use's own PAW data, which differ from the ground state's."}, "notes": ["The gradients are for atoms at rest. Vzz is the tensor's principal value of largest size. A coupling is the size of eQVzz/h, for the isotope's tabulated quadrupole moment Q (Stone, IAEA, INDC(NDS)-0833, 2021). A site's number counts its element's sites in the structure's order.", "Spin–orbit coupling is left out, which can move the gradients at and beside Au, Sb and Te. In our tests it moved some heavy elements' by next to nothing, and Bi's in Bi₂Se₃ by over half."], "caution": "Some of these results are doubtful; see the notes after them.", "values": {"sites": {"Au": {"Vzz_1e21_V_per_m2": 2.39, "asymmetry": 0.0, "Vzz_axis": "along c", "isotope": "197Au", "quadrupole_coupling_size_MHz": 31.6, "highest_NQR_line_MHz": 15.8}, "Sb1": {"Vzz_1e21_V_per_m2": 0.69, "asymmetry": 0.0, "isotope": "121Sb", "quadrupole_coupling_size_MHz": 9.02, "highest_NQR_line_MHz": 2.71}, "Sb2": {"Vzz_1e21_V_per_m2": 1.72, "asymmetry": 0.0, "isotope": "121Sb", "quadrupole_coupling_size_MHz": 22.6, "highest_NQR_line_MHz": 6.78}, "Te1": {"Vzz_1e21_V_per_m2": 12.9, "asymmetry": 0.0}, "Te2": {"Vzz_1e21_V_per_m2": -3.48, "asymmetry": 0.0}, "Te3": {"Vzz_1e21_V_per_m2": -1.68, "asymmetry": 0.0}, "Te4": {"Vzz_1e21_V_per_m2": -0.37, "asymmetry": 0.0}}}, "structure": {"cell": {"a": 4.256, "c": 23.695}, "sites": [["Au", "1a", 0, 0, 0], ["Sb", "2d", "1/3", "2/3", 0.1459], ["Sb", "2d", "1/3", "2/3", 0.416], ["Te", "1b", 0, 0, 0.5], ["Te", "2c", 0, 0, 0.2182], ["Te", "2d", "1/3", "2/3", 0.6563], ["Te", "2d", "1/3", "2/3", 0.935]], "relaxed_in": "r²SCAN+rVV10", "starting_structure": "a calculated one from the Alexandria database"}, "ground_state": {"method": "r²SCAN+rVV10", "program": "dft", "energy_above_hull_meV_per_atom": 22, "magnetic_order": "none"}, "notes_on_the_results": {"notes": ["At Au, a coarser mesh of k-points changes the gradient by 8%.", "By Löwdin's projections in the DFT code, Au's d orbitals hold 9.71 electrons, and dxy + dx²−y² − (dxz + dyz)/2 − dz² is −0.02, with z along the axis of Vzz. These counts move charge from anions to cations, so they compare only between sites with like neighbours, and to about 0.03 electron. A positive imbalance makes Vzz more positive, but uneven p orbitals, which aren't counted, often outweigh it.", "The gradient at Au is less sure than the known error says. Those of linear gold(I) were 11 to 38% too small, and those of square-planar gold(III) up to 1.9 mm/s off, most of all where the measured one is near zero.", "At Sb1, Sb2, Te1, Te2, Te3 and Te4, a coarser mesh of k-points may change the gradient by up to a quarter, or by 0.04 × 10²¹ V/m² where it is small."]}, "run_times": {"this_property": ["r²SCAN+rVV10 single point with electric field gradients (12 atoms, 576 k-points): 2.5 min on 4 vCPUs (Intel Xeon).", "r²SCAN+rVV10 single point with electric field gradients on a coarser k-mesh as a check (12 atoms, 288 k-points): 49 s on 4 vCPUs (Intel Xeon).", "r²SCAN+rVV10 single point (12 atoms, 288 k-points): 16 s on 16 vCPUs (AMD EPYC).", "Together these used 17 vCPU-minutes."]}}